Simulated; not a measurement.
{"formula": "TiNb14Sn", "space_group": "P4/mmm", "property": "relaxed structure and formation energy", "method": {"name": "r²SCAN", "program": "dft", "known_error": "On alloys and other crystals with few anions or none in our tests, it missed measured formation enthalpies by 0.05 eV per atom and volumes by 1.5% on average. Its competing phases and elements may have used any of our builds. Put on one zero, their energies agreed within 0.13 meV per atom in nine of ten, but about one magnetic run in fifty ended in another state."}, "notes": ["A learned potential took the relaxation's first steps, and DFT finished it. No distortion of lower symmetry was looked for, except any that an order of spins or orbitals brings, so the crystal may be unstable against one.", "The values with spin–orbit coupling rest on a further run, with no atom moved. All the others leave it out.", "The hull is built from a list of measured and predicted phases of these elements, in the same method. Most of those were relaxed by a learned potential and then loosely by DFT, which in a few left the potential's cell as it was.", "In our tests the cohesive energies of 22 transition metals missed by 0.4 eV per atom on average, and a compound carries its elements' errors in proportion.", "The states at the Fermi level are averaged over about 0.1 eV.", "A label such as Nb1 counts that element's sites, in the structure's order.", "The formation energy is relative to ω-Ti (lower in r²SCAN than its usual form), bcc Nb and grey Sn.", "Our list of phases has no other structure of this formula, so none was compared.", "r²SCAN puts grey tin, the reference for Sn, about 0.1 eV per atom too far below white tin, the metal (against the real difference in Mehl et al., arXiv:2010.07168). So a metal's formation energy can be about 0.1 eV too high for each Sn atom, as our fit to measured intermetallics also finds, with a wide scatter. That changes its energy above the hull only where elemental Sn is a competing phase."], "values": {"formation_energy_eV_per_atom": -0.031, "energy_above_hull_meV_per_atom": 43, "cohesive_energy_eV_per_atom": 6.16, "band_gap_eV": 0.0, "states_at_fermi_level_per_eV_per_atom": 1.18, "unenhanced_sommerfeld_coefficient_mJ_per_K2_per_mol_of_atoms": 2.78, "density_g_per_cm3": 8.37, "volume_Å3_per_atom": 18.2, "magnetic_order": "none", "formation_energy_with_spin_orbit_eV_per_atom": -0.031, "band_gap_with_spin_orbit_eV": 0.0, "states_at_fermi_level_with_spin_orbit_per_eV_per_atom": 1.18, "dimensions_of_bonding": 3, "is_polar": false, "nearest_neighbours_Å": {"Nb–Nb": 2.8, "Ti–Nb": 2.86, "Nb–Sn": 2.94}, "neighbours": {"Ti": "14 Nb (8 at 2.86, 2 at 3.31 and 4 at 3.32 Å)", "Nb1": "12 Nb (8 at 2.80 and 4 at 3.32 Å) and 2 Ti at 3.31 Å", "Nb2": "12 Nb (8 at 2.88 and 4 at 3.32 Å) and 2 Sn at 3.31 Å", "Nb3": "14 Nb (8 at 2.84, 2 at 3.31 and 4 at 3.32 Å)", "Nb4": "10 Nb (8 at 2.90 and 2 at 3.31 Å), 2 Ti at 3.32 Å and 2 Sn at 3.32 Å", "Nb5": "12 Nb at 2.80 to 3.42 Å, 1 Ti at 2.86 Å and 1 Sn at 2.94 Å", "Sn": "14 Nb (8 at 2.94, 2 at 3.31 and 4 at 3.32 Å)"}, "lowest_mixture_of_other_formulas": [{"formula": "Nb", "share_of_atoms": 0.7}, {"formula": "TiNb12Sn3", "space_group": "Pmmm", "share_of_atoms": 0.2, "formation_energy_eV_per_atom": -0.191, "structure_is_from": "Alexandria"}, {"formula": "Ti2NbSn", "space_group": "Cmcm", "share_of_atoms": 0.1, "formation_energy_eV_per_atom": -0.358, "structure_is_from": "OQMD"}], "energy_above_that_mixture_meV_per_atom": 43}, "structure": {"cell": {"a": 6.633, "c": 6.618}, "sites": [["Ti", "1a", 0, 0, 0], ["Nb", "1b", 0, 0, 0.5], ["Nb", "1d", 0.5, 0.5, 0.5], ["Nb", "2e", 0, 0.5, 0.5], ["Nb", "2f", 0, 0.5, 0], ["Nb", "8r", 0.2446, 0.2446, 0.2584], ["Sn", "1c", 0.5, 0.5, 0]], "relaxed_in": "r²SCAN", "before_relaxation": {"source": "a calculated one from the Alexandria database", "space_group": "P4/mmm", "cell": {"a": 6.655, "c": 6.642}, "sites": [["Ti", "1a", 0, 0, 0], ["Nb", "1b", 0, 0, 0.5], ["Nb", "1d", 0.5, 0.5, 0.5], ["Nb", "2e", 0, 0.5, 0.5], ["Nb", "2f", 0, 0.5, 0], ["Nb", "8r", 0.2449, 0.2449, 0.2568], ["Sn", "1c", 0.5, 0.5, 0]]}}, "notes_on_the_results": {"notes": ["No lower state came from starting with parallel or opposed spins."]}, "run_times": {"relaxation_and_ground_state": ["The learned potential PET-MAD, first guess at the structure, which DFT may not use (16 atoms): 17 s on 4 vCPUs (AMD EPYC).", "r²SCAN single point, 13 runs (16 atoms): from 17 s (108 k-points, light settings) to 56 s (108 k-points, spin-polarised, light settings) on 4 vCPUs (Intel Xeon), summing to 7.9 min.", "r²SCAN single point (16 atoms, 686 k-points): 41 s on 16 vCPUs (Intel Xeon).", "r²SCAN relaxation (16 atoms, 128 k-points, 5 steps): 20 s on 16 vCPUs (Intel Xeon).", "r²SCAN single point with band energies (16 atoms, 150 k-points, bands at 98 k-points): 13 s on 16 vCPUs (AMD EPYC).", "r²SCAN single point with density of states (16 atoms, 54 k-points, 432-point k-mesh for the density of states): 19 s on 16 vCPUs (Intel Xeon).", "r²SCAN+SOC single point with density of states (16 atoms, 54 k-points, 432-point k-mesh for the density of states): 58 s on 16 vCPUs (Intel Xeon).", "Together these used 73 vCPU-minutes."]}}